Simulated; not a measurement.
{"formula": "MgMn2Au8", "space_group": "C2/m", "property": "electric field gradients and quadrupole couplings", "method": {"name": "r²SCAN", "program": "dft", "known_error": "These runs use the DFT code's usual PAW data, as the ground state did."}, "notes": ["The gradients are for atoms at rest. Vzz is the tensor's principal value of largest size. A coupling is the size of eQVzz/h, for the isotope's tabulated quadrupole moment Q (Stone, IAEA, INDC(NDS)-0833, 2021). A site's number counts its element's sites in the structure's order.", "Spin–orbit coupling is left out, which can move the gradients at and beside Au. In our tests it moved some heavy elements' by next to nothing, and Bi's in Bi₂Se₃ by over half.", "The gradients are those of the magnetic state, whose order, uneven filling of the orbitals or slight distortion can give a site a gradient or an asymmetry that the structure's symmetry forbids. Where it makes a site's atoms differ, the largest is given. An NQR line leaves out the hyperfine field of that order, which would split it.", "The remaining notes are on the crystal's structure and ground state.", "r²SCAN can give a metal moments that are too large, or that the real one lacks, and can choose the wrong order."], "caution": "Some of these results are doubtful; see the notes after them.", "structure": {"cell": {"a": 14.651, "b": 4.089, "c": 6.555, "beta": 107.27}, "sites": [["Mg", "2a", 0, 0, 0], ["Mn", "4i", 0.2764, 0, 0.3563], ["Au", "4i", 0.0997, 0, 0.451], ["Au", "4i", 0.1804, 0, 0.9109], ["Au", "4i", 0.3591, 0, 0.8091], ["Au", "4i", 0.4558, 0, 0.272]], "relaxed_in": "r²SCAN", "starting_structure": "a calculated one from the Alexandria database"}, "values": {"sites": {"Mg": {"Vzz_1e21_V_per_m2": -0.23, "asymmetry": 0.76, "isotope": "25Mg", "quadrupole_coupling_size_MHz": 1.11, "highest_NQR_line_MHz": 0.304}, "Mn": {"Vzz_1e21_V_per_m2": -0.74, "asymmetry": 0.87, "isotope": "55Mn", "quadrupole_coupling_size_MHz": 5.89, "highest_NQR_line_MHz": 1.59}, "Au1": {"Vzz_1e21_V_per_m2": 7.07, "asymmetry": 0.13, "Vzz_axis": "at 50° to its shortest bond (to Mn)", "isotope": "197Au", "quadrupole_coupling_size_MHz": 93.5, "highest_NQR_line_MHz": 46.9}, "Au2": {"Vzz_1e21_V_per_m2": -1.86, "asymmetry": 0.95, "Vzz_axis": "along b", "isotope": "197Au", "quadrupole_coupling_size_MHz": 24.6, "highest_NQR_line_MHz": 14.1}, "Au3": {"Vzz_1e21_V_per_m2": -10.9, "asymmetry": 0.85, "Vzz_axis": "at 81° to its shortest bond (to Mn)", "isotope": "197Au", "quadrupole_coupling_size_MHz": 145, "highest_NQR_line_MHz": 80.6}, "Au4": {"Vzz_1e21_V_per_m2": -5.43, "asymmetry": 0.28, "Vzz_axis": "at 49° to its shortest bond (to Mn)", "isotope": "197Au", "quadrupole_coupling_size_MHz": 71.9, "highest_NQR_line_MHz": 36.4}}}, "ground_state": {"method": "r²SCAN", "program": "dft", "energy_above_hull_meV_per_atom": 20, "magnetic_order": "antiferromagnetic"}, "notes_on_the_results": {"notes": ["At Au2, a coarser mesh of k-points changes the gradient by 10%.", "By Löwdin's projections in the DFT code, Au1's d orbitals hold 9.75 electrons, and dxy + dx²−y² − (dxz + dyz)/2 − dz² is 0.00, with z along the axis of Vzz; Au3's d orbitals hold 9.76 electrons, and dxy + dx²−y² − (dxz + dyz)/2 − dz² is +0.01, with z along the axis of Vzz; Au4's d orbitals hold 9.78 electrons, and dxy + dx²−y² − (dxz + dyz)/2 − dz² is +0.01, with z along the axis of Vzz. These counts move charge from anions to cations, so they compare only between sites with like neighbours, and to about 0.03 electron. A positive imbalance makes Vzz more positive, but uneven p orbitals, which aren't counted, often outweigh it.", "The gradient at Au1, Au2, Au3 and Au4 is less sure than the known error says. Those of linear gold(I) were 11 to 38% too small, and those of square-planar gold(III) up to 1.9 mm/s off, most of all where the measured one is near zero.", "At Mg and Mn, a coarser mesh of k-points may change the gradient by up to a quarter, or by 0.04 × 10²¹ V/m² where it is small.", "Where the asymmetry is near 1, Vzz's sign and axis say little.", "The remaining notes are on the crystal's structure and ground state.", "Against the structure on which the magnetic orders were first compared, the lowest one's relaxation strains the crystal by up to 1.1% and shifts atoms by up to 0.05 Å."]}, "run_times": {"this_property": ["r²SCAN single point with electric field gradients (11 atoms, 1,152 k-points, spin-polarised): 4.7 min on 16 vCPUs (Intel Xeon).", "r²SCAN single point with electric field gradients on a coarser k-mesh as a check (11 atoms, 512 k-points, spin-polarised): 3.9 min on 16 vCPUs (Intel Xeon).", "r²SCAN single point (11 atoms, 576 k-points, spin-polarised): 2.3 min on 16 vCPUs (AMD EPYC).", "Together these used 2.9 vCPU-hours."]}}